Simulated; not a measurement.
{"formula": "TaV5Mo2", "space_group": "I4/mmm", "property": "orbital make-up of the electronic states", "method": {"name": "r²SCAN, with Löwdin's projections of the states", "program": "our DFT code", "known_error": "In our tests on 61 crystals, our DFT code and VASP agreed within 0.05 eV on a centre and 1 point on a share nine times in ten, but another choice of orbitals often changes a share by 10 to 60% of itself, and typically moves a centre by 0.1 eV, or by 0.3 for an early metal's d and 0.7 for a metal's p."}, "notes": ["Our DFT code projects the states on free atoms' orbitals, made orthogonal by Löwdin's method, and our own script averages over energy, so counts and shares are approximate.", "A shell's centre is the mean energy of the middle 80% of its filled states, over all its element's atoms, and its marks are the means around their 10% and 90% points. Its count includes its share of the bonds, so a formally empty shell has one too.", "Energies are from the Fermi level, and states are counted down to −17 eV. A shell may have gaps between its marks, so its centre is a mean and needn't be a level. Weight in a distant band can pull a mark far out, and the centre too.", "Densities of states are of both spins, and are converged to about 5%, except beside narrow peaks and in dips. Those at the Fermi level are averaged over about 0.1 eV, so beside a steep edge they take in its tail.", "The rest of the states lies in shells that aren't named, such as most elements' outer s, or in no orbital, as between the atoms. Most metals' empty p shells aren't projected on, so their neighbours' counts and shares take in part of that weight.", "These states are calculated without spin–orbit coupling, which would split Ta 5d.", "The remaining notes are on the crystal's structure and ground state.", "r²SCAN can give a metal moments that are too large, or that the real one lacks, and can choose the wrong order."], "caution": "The crystal's structure or ground state is in some doubt; see the notes after the results.", "values": {"filled_shells": {"Ta 5d": {"electrons_per_atom": 4.2, "centre_eV": -1.95, "lower_mark_eV": -3.6, "upper_mark_eV": -0.4}, "V 3d": {"electrons_per_atom": 3.9, "centre_eV": -1.49, "lower_mark_eV": -3.3, "upper_mark_eV": -0.3}, "Mo 4d": {"electrons_per_atom": 5.4, "centre_eV": -2.11, "lower_mark_eV": -3.7, "upper_mark_eV": -0.6}}, "states_at_the_fermi_level_per_eV_per_atom": 1.02, "mean_states_per_eV_per_atom_in_ranges_from_the_fermi_level": {"−1.5 to 0 eV": 1.45, "−0.3 to 0 eV": 1.26, "0 to 0.3 eV": 0.95, "0 to 1.5 eV": 0.71}, "shares_at_the_fermi_level_percent": {"V 3d": 65, "Mo 4d": 12, "Ta 5d": 8, "the rest": 15}, "states_at_the_fermi_level_per_eV_per_atom_of_its_element": {"Ta 5d": 0.64, "V 3d": 1.06, "Mo 4d": 0.5}}, "structure": {"cell": {"a": 6.149, "c": 6.137}, "sites": [["Ta", "2a", 0, 0, 0], ["V", "2b", 0, 0, 0.5], ["V", "8f", 0.25, 0.25, 0.25], ["Mo", "4c", 0, 0.5, 0]], "relaxed_in": "r²SCAN", "starting_structure": "a calculated one from the Alexandria database"}, "ground_state": {"method": "r²SCAN", "program": "our DFT code", "energy_above_hull_meV_per_atom": 87, "magnetic_order": "ferromagnetic", "kind_of_order_is_decided_in_this_method": false}, "notes_on_the_results": {"notes": ["Within 1.5 eV of the Fermi level the density of states, per eV and atom and averaged over about 0.1 eV, is highest (1.76) at −0.75 eV. It stays above half of that from −2.18 to +0.33 eV, which reaches beyond those 1.5 eV. Within 1.5 eV of the Fermi level it is lowest (0.48) at +0.90 eV.", "The remaining notes are on the crystal's structure and ground state.", "The magnetic order is undecided, since the lowest states are too close to rank with confidence."]}, "run_times": {"this_property": ["Our DFT code, r²SCAN single point with density of states (8 atoms, 8×8×8 k-mesh, 15×15×15 k-mesh for the density of states, spin-polarised): 42 s on 16 vCPUs (Intel Xeon)."]}}